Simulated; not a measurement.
{"formula": "As2S3", "space_group": "P2_1/c", "property": "relaxed structure and ground state", "method": {"name": "vdW-DF3-opt2", "program": "VASP 6.6.1", "in_general": "The crystal is relaxed with density functional theory in VASP, a plane-wave PAW code, using vdW-DF3-opt2, a nonlocal van der Waals functional, with spin. DFT starts from a learned potential's guess (PET-MAD or PET-OMat) where that lies near the starting structure, and from the starting structure too where the guess goes far. A few collinear magnetic orders are tried wherever a moment survives, and the relaxation keeps the starting symmetry unless such an order lowers it. All this is at 0 K, for perfectly ordered crystals, without zero-point energy, spin–orbit coupling or a Hubbard U. VASP gives the energies, forces and stresses, and our own optimiser moves the atoms and the cell, with the stress corrected for the finite cutoff."}, "structure": {"cell": {"a": 4.112, "b": 9.485, "c": 12.275, "beta": 109.14}, "sites": [["As", "4e", 0.1105, 0.3097, 0.2372], ["As", "4e", 0.3843, 0.1773, 0.0129], ["S", "4e", 0.0702, 0.7038, 0.1209], ["S", "4e", 0.1633, 0.0972, 0.1539], ["S", "4e", 0.3925, 0.6168, 0.8996]], "relaxed_in": "vdW-DF3-opt2", "starting_structure": "a measured one from the Crystallography Open Database", "before_relaxation": {"space_group": "P2_1/c", "cell": {"a": 4.256, "b": 9.577, "c": 12.191, "beta": 109.75}, "sites": [["As", "4e", 0.098, 0.3083, 0.2353], ["As", "4e", 0.374, 0.1788, 0.0132], ["S", "4e", 0.0634, 0.7065, 0.1223], ["S", "4e", 0.1627, 0.1028, 0.1526], ["S", "4e", 0.3934, 0.6213, 0.9015]]}}, "values": {"volume_Å3_per_atom": 22.61, "density_g_per_cm3": 3.61, "formation_energy_eV_per_atom": -0.163, "band_gap_eV": 1.55, "least_direct_gap_eV": 1.81, "magnetic_order": "none"}, "measured": ["Measured at an unlisted temperature: a = 4.256 Å, b = 9.577 Å, c = 12.191 Å and β = 109.75° (Mullen and Nowacki, Zeitschrift für Kristallographie 136, 48, 1972; COD 9008211). The relaxed volume is 3.3% smaller. In the measured cell, the relaxed fractional coordinates put every atom within 0.06 Å of its measured place."], "notes_on_the_results": {"notes": ["Relaxed As₂S₃: space group P2_1/c, 20 atoms in the primitive cell, 22.61 Å³ per atom, 3.61 g/cm³", "Neighbours: As1 has 3 S (2 at 2.30 and 1 at 2.33 Å) [AsS₃ trigonal pyramid]. As2 has 3 S (1 at 2.27 and 2 at 2.33 Å) [AsS₃ trigonal pyramid]. S1 has 2 As at 2.33 Å (87° apart). S2 has 2 As at 2.30 and 2.33 Å (99° apart). S3 has 2 As at 2.27 and 2.30 Å (102° apart).", "The strongest bonds, judged by their lengths, form layers, and the shortest contact between those is S–S at 3.22 Å.", "DFT ends in this structure both from the starting structure and from a learned potential's guess.", "Formation energy: −0.163 eV per atom, from grey As (space group R-3m) and orthorhombic S₈ (space group Fddd).", "Magnetism: no moments survive from a start with parallel spins.", "Band gap (vdW-DF3-opt2): 1.55 eV, indirect, from the zone-boundary point k = (0.5, 0, 0) to a point near k = (0.09, 0.28, −0.36). The least direct gap is 1.81 eV, at Γ. Here k is in the reciprocal axes of the conventional cell."]}, "run_times": {"this_calculation": ["VASP, vdW-DF3-opt2 single point, 2 runs (20 atoms, spin-polarised, light settings): 59 s (12 k-points) and 72 s (8 k-points) on 32 vCPUs (AMD EPYC).", "The learned potential PET-OMat, finite-difference Hessian to precondition DFT's relaxation, 4 runs (20 atoms): 9 to 12 s each on 4 vCPUs (AMD EPYC), summing to 42 s.", "VASP, vdW-DF3-opt2 relaxation, 4 runs (20 atoms): from 2.1 min (12 k-points, 3 steps) to 5.8 min (8 k-points, 9 steps) on 32 vCPUs, summing to 14 min.", "VASP, vdW-DF3-opt2 single point with band energies (20 atoms, 20 k-points, bands at 170 k-points): 5.8 min on 32 vCPUs (AMD EPYC).", "Together these used 12 vCPU-hours."]}}